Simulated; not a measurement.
{"formula": "Y4RhPd3", "space_group": "Pmm2", "property": "relaxed structure and formation energy", "method": {"name": "r²SCAN", "program": "dft", "known_error": "On alloys and other crystals with few anions or none in our tests, it missed measured formation enthalpies by 0.05 eV per atom and volumes by 1.5% on average. Its competing phases and elements may have used any of our builds. Put on one zero, their energies agreed within 0.13 meV per atom in nine of ten, but about one magnetic run in fifty ended in another state."}, "notes": ["A learned potential took the relaxation's first steps, and DFT finished it. No distortion of lower symmetry was looked for, except any that an order of spins or orbitals brings, so the crystal may be unstable against one.", "The hull is built from a list of measured and predicted phases of these elements, in the same method. Most of those were relaxed by a learned potential and then loosely by DFT, which in a few left the potential's cell as it was.", "In our tests the cohesive energies of 22 transition metals missed by 0.4 eV per atom on average, and a compound carries its elements' errors in proportion.", "The states at the Fermi level are averaged over about 0.1 eV.", "A label such as Y1 counts that element's sites, in the structure's order.", "The formation energy is relative to hcp Y (ferromagnetic in r²SCAN, unlike the real metal; the moments lower that metal by about 40 meV per Y atom), fcc Rh and fcc Pd (ferromagnetic in r²SCAN, unlike the real metal; the moments lower that metal by about 10 meV per Pd atom).", "Our list of phases has no other structure of this formula, so none was compared."], "structure": {"cell": {"a": 3.719, "b": 4.504, "c": 10.491}, "sites": [["Y", "1a", 0, 0, 0], ["Y", "1b", 0, 0.5, 0.2819], ["Y", "1c", 0.5, 0, 0.5136], ["Y", "1d", 0.5, 0.5, 0.7818], ["Rh", "1a", 0, 0, 0.7348], ["Pd", "1b", 0, 0.5, 0.5586], ["Pd", "1c", 0.5, 0, 0.2296], ["Pd", "1d", 0.5, 0.5, 0.0615]], "relaxed_in": "r²SCAN", "before_relaxation": {"source": "a calculated one from the Alexandria database", "space_group": "Pmm2", "cell": {"a": 3.748, "b": 4.516, "c": 10.554}, "sites": [["Y", "1a", 0, 0, 0], ["Y", "1b", 0, 0.5, 0.2826], ["Y", "1c", 0.5, 0, 0.5124], ["Y", "1d", 0.5, 0.5, 0.7823], ["Rh", "1a", 0, 0, 0.7334], ["Pd", "1b", 0, 0.5, 0.5587], ["Pd", "1c", 0.5, 0, 0.2299], ["Pd", "1d", 0.5, 0.5, 0.0615]]}}, "values": {"formation_energy_eV_per_atom": -0.898, "energy_above_hull_meV_per_atom": 11, "cohesive_energy_eV_per_atom": 5.18, "band_gap_eV": 0.0, "states_at_fermi_level_per_eV_per_atom": 0.64, "unenhanced_sommerfeld_coefficient_mJ_per_K2_per_mol_of_atoms": 1.52, "density_g_per_cm3": 7.35, "volume_Å3_per_atom": 21.96, "magnetic_order": "none", "dimensions_of_bonding": 3, "is_polar": true, "nearest_neighbours_Å": {"Y–Rh": 2.78, "Pd–Pd": 2.86, "Y–Pd": 2.9}, "neighbours": {"Y1": "1 Rh at 2.78 Å and 6 Pd (4 at 2.99 and 2 at 3.04 Å)", "Y2": "7 Pd (1 at 2.90 and 6 at 2.97 Å)", "Y3": "5 Pd (4 at 2.96 and 1 at 2.98 Å), 2 Rh at 2.97 Å and 2 Y at 3.60 Å", "Y4": "3 Pd (1 at 2.93 and 2 at 2.99 Å), 4 Rh at 2.96 Å and 8 Y (2 at 3.60, 4 at 3.71 and 2 at 3.72 Å)", "Rh": "7 Y (1 at 2.78, 4 at 2.96 and 2 at 2.97 Å) and 2 Pd at 2.91 Å", "Pd1": "7 Y (1 at 2.90, 4 at 2.96 and 2 at 2.99 Å) and 2 Rh at 2.91 Å", "Pd2 and Pd3": "2 Pd at 2.86 Å and 7 Y at 2.93 to 3.04 Å"}, "shortest_distances_of_other_pairs_Å": {"Rh–Rh": 3.72}, "lowest_mixture_of_other_formulas": [{"formula": "YPd", "space_group": "Cmcm", "share_of_atoms": 0.75, "formation_energy_eV_per_atom": -0.921, "structure_is_from": "the Materials Project"}, {"formula": "YRh", "space_group": "Pm-3m", "share_of_atoms": 0.25, "formation_energy_eV_per_atom": -0.874, "structure_is_from": "the Materials Project"}], "energy_above_that_mixture_meV_per_atom": 11}, "notes_on_the_results": {"notes": ["The relaxed crystal is itself among the listed phases, one from Alexandria.", "No lower state came from starting with parallel or opposed spins."]}, "run_times": {"relaxation_and_ground_state": ["The learned potential PET-MAD, first guess at the structure, which DFT may not use (8 atoms): 11 s on 4 vCPUs (AMD EPYC).", "r²SCAN single point, 11 runs (8 atoms): from 19 s (192 k-points, light settings) to 38 s (192 k-points, spin-polarised, light settings) on 4 vCPUs (AMD EPYC), summing to 5.5 min.", "r²SCAN single point (16 atoms, 96 k-points, spin-polarised, light settings): 25 s on 16 vCPUs (AMD EPYC).", "r²SCAN relaxation, 2 runs (8 atoms): 7 s (210 k-points, 5 steps) and 18 s (504 k-points, 4 steps) on 16 vCPUs (AMD EPYC).", "r²SCAN single point with band energies (8 atoms, 252 k-points, bands at 237 k-points): 15 s on 16 vCPUs (AMD EPYC).", "Together these used 40 vCPU-minutes."]}}